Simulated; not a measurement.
{"formula": "TiBr4", "space_group": "Pa-3", "property": "relaxed structure and ground state", "method": {"name": "r²SCAN+D4", "program": "dft", "in_general": "The crystal is relaxed with density functional theory in a plane-wave PAW code, using r²SCAN+D4, with spin. That is r²SCAN, a meta-GGA functional, with the D4 correction for dispersion forces. DFT starts from a learned potential's guess (PET-MAD or PET-OMat) where that lies near the starting structure, and from the starting structure too where the guess goes far. A few collinear magnetic orders are tried wherever a moment survives, and the relaxation keeps the starting symmetry unless such an order lowers it. All this is at 0 K, for perfectly ordered crystals, without zero-point energy, spin–orbit coupling or a Hubbard U. D4 adds an attraction between pairs of atoms, whose strength goes by their elements, their numbers of neighbours and their estimated charges, and a term for triples. For many elements the pairs' strength can change abruptly with the number of neighbours, which put steps of up to 40 meV per atom in the energies of their measured crystals as we scaled the cells. Such steps turned up with Be, Na, Mg, K, Ca, Cr, Mn, Fe, Co, Ni, Rb, Sr, Tc, Ru, Pd, In, Sn, Cs, Ba, Eu, Re, Os, Tl and Pb, though seldom with some of them. Smaller ones, of up to about 7 meV per atom, also turned up with some of the other elements, most often Mo and W."}, "structure": {"cell": {"a": 11.231}, "sites": [["Ti", "8c", 0.1292, 0.1292, 0.1292], ["Br", "8c", 0.2485, 0.2485, 0.2485], ["Br", "24d", 0.0072, 0.2484, 0.0121]], "relaxed_in": "r²SCAN+D4", "starting_structure": "a measured one from the Crystallography Open Database", "before_relaxation": {"space_group": "Pa-3", "cell": {"a": 11.258}, "sites": [["Ti", "8c", 0.1311, 0.1311, 0.1311], ["Br", "8c", 0.248, 0.248, 0.248], ["Br", "24d", 0.0094, 0.2482, 0.0165]]}}, "values": {"volume_Å3_per_atom": 35.42, "density_g_per_cm3": 3.45, "formation_energy_eV_per_atom": -1.367, "band_gap_eV": 3.01, "least_direct_gap_eV": 3.01, "magnetic_order": "none"}, "measured": ["Measured at an unlisted temperature: a = 11.258 Å (Zhurnal Neorganicheskoi Khimii 35, 882, 1990; COD 1535632). The relaxed volume is 0.7% smaller. In the measured cell, the relaxed fractional coordinates put every atom within 0.06 Å of its measured place."], "notes_on_the_results": {"notes": ["Relaxed TiBr₄: space group Pa-3, 40 atoms in the primitive cell, 35.42 Å³ per atom, 3.45 g/cm³", "Neighbours: Ti has 4 Br at 2.32 Å [TiBr₄ tetrahedron]. Br1 has 1 Ti at 2.32 Å. Br2 has 1 Ti at 2.32 Å.", "The strongest bonds, judged by their lengths, form separate TiBr₄ groups, and the shortest contact between those is Br–Br at 3.96 Å.", "Formation energy: −1.367 eV per atom, from ω-Ti (space group P6/mmm; r²SCAN+D4 puts this form 18 meV per atom lower than hcp Ti) and solid Br₂ (space group Cmce).", "Magnetism: no moments survive from a start with parallel spins.", "Band gap (r²SCAN+D4): 3.01 eV, direct, at Γ."]}, "run_times": {"this_calculation": ["The learned potential PET-MAD, first guess at the structure, which DFT may not use (40 atoms): 17 s on 4 vCPUs (AMD EPYC).", "r²SCAN+D4 single point (40 atoms, 2×2×2 k-mesh, spin-polarised): 9 s on 16 vCPUs (AMD EPYC).", "r²SCAN+D4 relaxation, 2 runs (40 atoms): 7 s (32 k-points, 2 steps) and 13 s (2×2×2 k-mesh, 6 steps) on 16 vCPUs (AMD EPYC).", "r²SCAN+D4 single point with band energies (40 atoms, 2×2×2 k-mesh, bands at 18 k-points): 17 s on 16 vCPUs (AMD EPYC).", "r²SCAN+D4 single point with band energies (40 atoms, 2×2×2 k-mesh, bands at 2 k-points): 15 s on 4 vCPUs (AMD EPYC).", "Together these used 14 vCPU-minutes."]}}